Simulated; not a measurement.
{"formula": "Ti4Ir2Pd3", "space_group": "C2/m", "property": "Bader charges", "method": {"name": "r²SCAN, with Bader's analysis of the density", "program": "our DFT code", "known_error": "In our tests on over 100 crystals, our DFT code's and VASP's mean charges of an element differed by 0.01 e in the median, and by about 0.3 e at most, in perchlorates, where our DFT code's match a calculation with all the electrons."}, "notes": ["Sites are numbered by element in the order of the structure's list, and are given only where an element's atoms differ by 0.05 e or more.", "A Bader charge is not an oxidation state: in a salt it's usually smaller, and in an alloy it also counts how the atoms share the space.", "Our own script averages the atoms' charges, and gives any maximum of the density on a bond between two like atoms of a non-metal or metalloid to those atoms.", "Electrons between the atoms, as in an electride, count as an atom's unless the density has a maximum there.", "The values leave out spin–orbit coupling."], "caution": "The crystal's structure or ground state is in some doubt; see the notes after the results.", "values": {"mean_charges_e": {"Ti": 1.47, "Ir": -1.64, "Pd": -0.87}, "charges_of_unlike_sites_e": {"Ti1": 1.43, "Ti2": 1.52, "Pd1": -0.94, "Pd2": -0.84}, "mean_basin_volumes_Å3": {"Ti": 9.6, "Ir": 22.2, "Pd": 17.9}}, "structure": {"cell": {"a": 8.209, "b": 4.068, "c": 8.305, "beta": 99.87}, "sites": [["Ti", "4i", 0.0257, 0, 0.3382], ["Ti", "4i", 0.3384, 0, 0.1158], ["Ir", "4i", 0.3202, 0, 0.7928], ["Pd", "2a", 0, 0, 0], ["Pd", "4i", 0.3375, 0, 0.4384]], "relaxed_in": "r²SCAN", "starting_structure": "a calculated one from the Alexandria database"}, "ground_state": {"method": "r²SCAN", "program": "our DFT code", "energy_above_hull_meV_per_atom": 75, "magnetic_order": "ferromagnetic", "kind_of_order_is_decided_in_this_method": false}, "notes_on_the_results": {"notes": ["The remaining notes are on the crystal's structure and ground state.", "The magnetic order is undecided, since the lowest states are too close to rank with confidence. DFT often gives a metal weak moments that the real one lacks, so this one's may not be real."]}, "run_times": {"this_property": ["Our DFT code, r²SCAN single point with Bader charges (9 atoms, 768 k-points, spin-polarised): 47 s on 16 vCPUs (AMD EPYC)."]}}